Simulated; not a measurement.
{"material": "amorphous SiO₂/largely crystalline HfO₂ with an oxide layer of 75% Mg and 25% B", "family": "dipole layers between amorphous silica and largely crystalline hafnia", "design": {"dopant": "Mg", "codopant": "B", "share": 25}, "added_cations_1e14_per_cm2": {"B": 1.81, "Mg": 5.44}, "method": "Learned potentials made this structure. NEP89 quenched the two films, and PET-MAD relaxed them, and then, with every mass set to 25 u, melted the middle of the stack at 5000 K, held it at 3200 K for 4.5 ps, cooled it to 1400 K in 9 ps and then to 100 K, and relaxed it. r²SCAN at 500 eV (PAW, Γ point, dipole correction) then relaxed it for up to 12 steps, towards 0.12 eV/Å. Atoms tagged 0 stayed where the potentials put them, and those tagged 2 moved as one body. The undoped stacks' and crystalline oxides' values were calculated beforehand in the DFT code, with the same PAW files. A threshold shift is the vacuum step of a blank, which is the same stack with a layer of HfO₂, less this stack's.", "check_against_measurements": "This method missed its check: for six elements, differences between mean shifts were 0.32 V off, where 0.25 was allowed and predicting no change gives 0.44. That supports a large change's direction, and not its size. The other quantities are unchecked.", "limits": "There is no silicon channel, gate metal or fixed charge, and the layer was put at the interface by hand. The potentials have no explicit long-range electrostatics. PET-MAD's energies favour large dipoles more than r²SCAN's do, so it probably exaggerates differences between layers. The slab's free faces can set its gap. The melt's height is fixed by an assumed volume for each oxide, which the added thickness mostly repeats.", "note": "This is one small glass. Its step scatters from glass to glass by 0.6 to 1.2 V, depending on the layer, so only the mean of many is a prediction. A state's shares are as the DFT code divides it among the atoms, and another division would give other shares.", "zero_of_the_shifts": "The blank only adds HfO₂ to HfO₂, which should shift nothing, yet its vacuum step lies 0.26 ± 0.05 V from that of the stack with no layer, for an unknown cause. So the zero of these shifts is unsure by about that much, and those from the blank were mostly more negative than the measured ones. This layer's mean shift is negative from the blank and positive from the stack with no layer, so the calculation doesn't show which way it moves a threshold.", "threshold_shift_of_all_cells_V": {"mean": -0.248, "standard_error": 0.075, "cells": 127, "mean_from_the_stack_with_no_layer": 0.017}, "r2SCAN": {"vacuum_step_hafnia_less_silica_eV": -1.432, "slab_gap_eV": 3.823, "highest_filled_state_shares": {"Si": 0.03, "O": 0.95, "Hf": 0.01, "Mg": 0.01, "B": 0.0}, "lowest_empty_state_shares": {"Si": 0.0, "O": 0.39, "Hf": 0.6, "Mg": 0.0, "B": 0.0}, "threshold_shift_V": 0.47, "largest_force_left_eV_per_angstrom": 0.104, "dopants": {"B": {"effective_coordination_number": 2.96, "oxygen_bond_angstrom": 1.372, "share_of_its_oxygens_on_Si": 0.67, "share_of_its_oxygens_on_Hf": 0.33}, "Mg": {"effective_coordination_number": 4.23, "oxygen_bond_angstrom": 2.022, "share_of_its_oxygens_on_Si": 0.44, "share_of_its_oxygens_on_Hf": 0.76}}, "Si_O_Si_bridges": 38, "oxygens_on_one_Si": 20, "O_O_bonds": 0}, "structure_from_the_learned_potentials": {"cell_angstrom": [10.5, 10.5, 28.0], "elements": "Si O Si O O Si Si O Si O O O O Si O Si O O O O Si O Si O O Si Si Si O O O O Si O O Si O O O Si O O O Si O Si O O O O O O O Si Si O O O O O O O Si Si Si O Si O O Si O O Hf Hf Hf Hf Hf O O O Hf Hf O Hf Hf O O O O O O Hf O O O O O O Hf Hf O Hf O O O O O O Hf O O O Hf O Hf O Hf Hf O O O O O Hf O Hf O O O O O Hf Hf O Hf Hf O O O O O O O O Mg O O Mg Mg O B Mg B Mg O O O O O Mg O", "tags": "11110010100100000000010111100001010100101010001010110011000111111111001122212222211122112112121211111212111212122212112122121212122112212111212211111111111111111", "positions_angstrom": [[7.222, 4.808, 9.135], [5.51, 2.255, 11.858], [1.3, 2.748, 15.634], [7.951, 4.009, 15.273], [0.617, 8.298, 5.778], [5.634, 7.336, 8.458], [4.342, 1.319, 11.232], [6.863, 6.361, 8.908], [8.315, 0.006, 13.81], [8.092, 10.269, 7.854], [0.619, 5.64, 5.914], [4.838, 8.054, 9.64], [3.835, 1.949, 5.288], [0.667, 4.243, 6.744], [4.625, 6.351, 7.632], [8.202, 0.136, 6.26], [4.425, 3.103, 7.529], [7.179, 9.641, 5.448], [0.771, 4.534, 8.342], [8.822, 2.155, 8.488], [4.677, 1.736, 8.368], [6.155, 4.069, 10.09], [8.435, 2.931, 7.122], [2.426, 9.384, 10.008], [5.803, 7.294, 13.904], [2.585, 4.968, 11.403], [2.898, 0.914, 13.8], [1.352, 7.004, 6.374], [7.817, 1.752, 6.137], [5.42, 7.312, 5.286], [9.778, 3.491, 6.422], [10.331, 9.947, 10.47], [3.579, 0.453, 5.931], [6.395, 4.612, 12.806], [2.006, 3.444, 6.311], [3.884, 8.93, 10.648], [9.753, 10.49, 5.779], [1.272, 7.04, 8.007], [4.099, 8.1, 11.996], [5.799, 8.831, 5.852], [4.791, 10.294, 10.924], [2.869, 7.014, 5.825], [1.313, 3.973, 11.474], [7.788, 0.97, 8.903], [6.238, 1.427, 8.692], [0.658, 9.84, 6.276], [8.59, 4.878, 9.994], [2.009, 0.063, 5.721], [10.391, 6.553, 10.196], [0.725, 9.852, 7.885], [8.164, 0.52, 10.41], [6.916, 9.79, 13.409], [3.978, 0.544, 7.509], [3.627, 3.347, 6.133], [8.964, 6.162, 11.014], [1.27, 1.343, 9.452], [5.976, 8.555, 7.446], [4.214, 4.76, 5.534], [7.401, 4.099, 7.644], [9.425, 5.449, 12.396], [9.252, 0.193, 12.483], [3.943, 1.955, 9.791], [5.608, 3.875, 11.627], [1.041, 6.03, 9.21], [7.687, 2.51, 15.785], [2.34, 5.911, 12.719], [1.1, 10.272, 9.448], [7.889, 7.296, 11.3], [4.566, 9.791, 5.37], [4.319, 6.324, 6.03], [0.699, 4.019, 14.87], [2.432, 5.785, 9.994], [6.945, 4.272, 21.182], [9.533, 2.519, 22.28], [4.282, 9.521, 22.273], [9.689, 7.81, 15.814], [9.535, 9.519, 22.278], [8.386, 0.772, 22.706], [5.536, 6.02, 20.697], [2.815, 6.021, 20.893], [1.699, 4.272, 21.184], [0.491, 5.688, 18.57], [4.353, 1.432, 18.026], [10.054, 2.336, 18.606], [9.532, 6.018, 22.28], [5.576, 4.275, 22.657], [9.129, 8.683, 17.796], [9.242, 0.47, 18.743], [0.326, 7.774, 22.646], [2.666, 3.138, 16.468], [8.104, 1.409, 14.685], [1.699, 7.772, 21.177], [4.254, 1.206, 14.611], [8.385, 4.272, 22.708], [1.384, 0.91, 18.977], [0.326, 4.267, 22.654], [1.426, 7.779, 18.973], [6.42, 9.724, 16.652], [2.54, 7.831, 17.134], [0.527, 5.381, 13.474], [4.528, 4.116, 18.235], [6.948, 7.767, 21.178], [6.511, 5.577, 16.802], [2.812, 2.524, 20.897], [4.516, 5.218, 14.943], [0.316, 2.222, 16.793], [2.956, 7.723, 15.068], [0.288, 2.514, 20.698], [6.064, 2.624, 18.431], [8.066, 6.018, 20.886], [9.74, 6.228, 17.143], [5.533, 2.53, 20.697], [6.949, 0.772, 21.179], [2.812, 9.523, 20.885], [0.282, 9.664, 18.542], [5.575, 0.773, 22.645], [7.487, 9.588, 18.373], [4.905, 0.586, 16.348], [8.386, 7.765, 22.706], [8.191, 2.574, 17.381], [8.061, 2.524, 20.892], [3.136, 7.776, 22.704], [9.581, 4.271, 18.736], [4.283, 2.523, 22.283], [1.654, 4.089, 19.056], [1.696, 0.772, 21.179], [6.751, 0.84, 19.084], [3.135, 0.77, 22.704], [1.889, 5.94, 16.963], [0.284, 9.523, 20.693], [5.576, 7.772, 22.65], [3.62, 4.905, 16.63], [5.819, 6.041, 18.563], [3.135, 4.275, 22.714], [4.284, 6.022, 22.282], [6.568, 5.548, 14.626], [5.535, 9.518, 20.69], [3.478, 9.606, 16.229], [8.0, 6.964, 15.17], [6.917, 4.344, 19.104], [0.291, 6.017, 20.7], [6.802, 7.778, 19.029], [0.326, 0.767, 22.652], [8.058, 9.519, 20.896], [6.346, 8.223, 12.188], [8.935, 9.495, 14.928], [2.643, 9.797, 13.927], [2.79, 2.515, 18.531], [8.374, 4.797, 17.181], [4.186, 6.812, 17.716], [3.015, 9.078, 14.992], [3.893, 6.868, 13.525], [9.269, 0.022, 11.11], [6.88, 8.573, 14.976], [0.339, 6.994, 14.487], [4.075, 4.424, 11.554], [6.11, 2.284, 16.291], [1.643, 1.634, 14.51], [0.918, 8.994, 16.733], [0.703, 3.023, 9.901], [3.06, 1.308, 12.243]]}, "structure_after_r2SCAN": {"cell_angstrom": [10.5, 10.5, 28.0], "elements": "Si O Si O O Si Si O Si O O O O Si O Si O O O O Si O Si O O Si Si Si O O O O Si O O Si O O O Si O O O Si O Si O O O O O O O Si Si O O O O O O O Si Si Si O Si O O Si O O Hf Hf Hf Hf Hf O O O Hf Hf O Hf Hf O O O O O O Hf O O O O O O Hf Hf O Hf O O O O O O Hf O O O Hf O Hf O Hf Hf O O O O O Hf O Hf O O O O O Hf Hf O Hf Hf O O O O O O O O Mg O O Mg Mg O B Mg B Mg O O O O O Mg O", "tags": "11110010100100000000010111100001010100101010001010110011000111111111001122212222211122112112121211111212111212122212112122121212122112212111212211111111111111111", "positions_angstrom": [[7.212, 4.803, 9.113], [5.501, 2.136, 11.79], [1.256, 2.523, 15.468], [7.962, 3.783, 15.118], [0.617, 8.298, 5.778], [5.634, 7.336, 8.458], [4.298, 1.234, 11.183], [6.863, 6.361, 8.908], [8.343, -0.2, 13.703], [8.092, 10.269, 7.854], [0.619, 5.64, 5.914], [4.843, 8.02, 9.644], [3.835, 1.949, 5.288], [0.667, 4.243, 6.744], [4.625, 6.351, 7.632], [8.202, 0.136, 6.26], [4.425, 3.103, 7.529], [7.179, 9.641, 5.448], [0.771, 4.534, 8.342], [8.822, 2.155, 8.488], [4.677, 1.736, 8.368], [6.142, 3.999, 10.004], [8.435, 2.931, 7.122], [2.4, 9.315, 9.998], [5.828, 7.107, 13.78], [2.585, 4.855, 11.312], [2.83, 0.708, 13.673], [1.352, 7.004, 6.374], [7.817, 1.752, 6.137], [5.42, 7.312, 5.286], [9.778, 3.491, 6.422], [10.279, 9.774, 10.376], [3.579, 0.453, 5.931], [6.427, 4.482, 12.655], [2.006, 3.444, 6.311], [3.849, 8.861, 10.64], [9.753, 10.49, 5.779], [1.272, 7.04, 8.007], [4.082, 7.994, 11.961], [5.799, 8.831, 5.852], [4.761, 10.217, 10.898], [2.869, 7.014, 5.825], [1.266, 3.915, 11.367], [7.788, 0.97, 8.903], [6.238, 1.427, 8.692], [0.658, 9.84, 6.276], [8.598, 4.835, 9.941], [2.009, 0.063, 5.721], [10.418, 6.49, 10.215], [0.725, 9.852, 7.885], [8.188, 0.504, 10.393], [6.926, 9.626, 13.3], [3.978, 0.544, 7.509], [3.627, 3.347, 6.133], [8.975, 6.094, 10.989], [1.19, 1.284, 9.556], [5.976, 8.555, 7.446], [4.214, 4.76, 5.534], [7.401, 4.099, 7.644], [9.37, 5.312, 12.349], [9.299, 0.005, 12.409], [3.902, 1.908, 9.765], [5.596, 3.744, 11.523], [1.059, 6.009, 9.198], [7.699, 2.288, 15.628], [2.364, 5.744, 12.654], [1.075, 10.211, 9.456], [7.911, 7.234, 11.261], [4.566, 9.791, 5.37], [4.319, 6.324, 6.03], [0.665, 3.809, 14.726], [2.463, 5.746, 9.951], [6.978, 3.994, 20.975], [9.566, 2.24, 22.073], [4.315, 9.243, 22.066], [9.729, 7.569, 15.648], [9.568, 9.24, 22.071], [8.419, 0.494, 22.499], [5.569, 5.741, 20.49], [2.847, 5.743, 20.686], [1.732, 3.994, 20.977], [0.535, 5.425, 18.363], [4.365, 1.165, 17.825], [10.043, 2.069, 18.438], [9.565, 5.739, 22.073], [5.609, 3.996, 22.45], [9.154, 8.426, 17.616], [9.252, 0.2, 18.572], [0.359, 7.496, 22.439], [2.647, 2.89, 16.265], [8.166, 1.201, 14.554], [1.732, 7.494, 20.97], [4.193, 0.996, 14.47], [8.417, 3.994, 22.501], [1.407, 0.641, 18.772], [0.358, 3.989, 22.447], [1.459, 7.511, 18.783], [6.44, 9.478, 16.484], [2.582, 7.581, 16.956], [0.532, 5.166, 13.326], [4.567, 3.853, 18.012], [6.981, 7.488, 20.971], [6.564, 5.358, 16.631], [2.844, 2.246, 20.689], [4.55, 4.999, 14.78], [0.29, 1.978, 16.629], [2.959, 7.504, 14.896], [0.32, 2.236, 20.491], [6.084, 2.353, 18.239], [8.099, 5.739, 20.679], [9.775, 5.982, 16.968], [5.566, 2.252, 20.49], [6.982, 0.493, 20.971], [2.844, 9.244, 20.678], [0.299, 9.402, 18.345], [5.608, 0.495, 22.438], [7.508, 9.322, 18.193], [4.921, 0.334, 16.154], [8.418, 7.486, 22.499], [8.179, 2.328, 17.228], [8.094, 2.245, 20.685], [3.168, 7.497, 22.496], [9.624, 4.011, 18.553], [4.315, 2.245, 22.076], [1.706, 3.828, 18.849], [1.729, 0.493, 20.972], [6.765, 0.569, 18.889], [3.168, 0.492, 22.497], [1.92, 5.7, 16.755], [0.317, 9.244, 20.486], [5.609, 7.494, 22.442], [3.63, 4.642, 16.437], [5.831, 5.777, 18.369], [3.168, 3.997, 22.506], [4.317, 5.744, 22.075], [6.608, 5.358, 14.482], [5.568, 9.239, 20.483], [3.485, 9.379, 16.053], [8.04, 6.741, 15.014], [6.94, 4.075, 18.906], [0.324, 5.739, 20.492], [6.832, 7.502, 18.833], [0.358, 0.488, 22.445], [8.091, 9.241, 20.689], [6.319, 8.096, 12.087], [8.949, 9.269, 14.802], [2.58, 9.594, 13.78], [2.787, 2.23, 18.295], [8.404, 4.56, 17.027], [4.216, 6.544, 17.508], [2.986, 8.859, 14.824], [3.933, 6.665, 13.41], [9.271, -0.102, 11.041], [6.935, 8.359, 14.83], [0.392, 6.786, 14.329], [4.059, 4.276, 11.461], [6.12, 2.03, 16.093], [1.547, 1.395, 14.355], [0.95, 8.737, 16.553], [0.504, 2.963, 9.852], [2.994, 1.199, 12.149]]}, "run_times": ["melt and quench of 2 cells with the learned potential PET-MAD, 64 runs (161 atoms): 2,740 to 5,607 s each on 4 vCPUs (AMD EPYC, Intel Xeon).", "r²SCAN relaxation, 128 runs (161 atoms): 110 to 922 s each on 16 vCPUs (AMD EPYC, Intel Xeon).", "HSE06 single point, 4 runs (161 atoms): 529 to 701 s each on 16 vCPUs (AMD EPYC, Intel Xeon)."]}